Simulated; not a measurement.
{"formula": "Nb3Al", "space_group": "Pm-3n", "property": "the elastic constants, and the bulk, shear and Young's moduli, in HSE06", "method": {"name": "small strains in HSE06, starting from the crystal as relaxed in HSE06", "program": "dft", "run_in": "HSE06", "as_run": ["The DFT code strained the relaxed crystal in HSE06. Its stresses are corrected for a coarse k-mesh by runs of r²SCAN. r²SCAN has next to no gap there, so a second coarse mesh checks that correction."], "in_general": "The crystal is relaxed in HSE06, with D3 dispersion if its ground state is in HSE06+D3 or has layers, chains or molecules, and strained slightly along each independent direction, in its magnetic order. Each cell's atoms are relaxed on a coarse k-mesh, and r²SCAN's change of stress on a fine one corrects for that, except in magnetic, correlated or nearly gapless insulators. The moduli are Hill's means at 0 K. The DFT code relaxes the crystal and each strained cell's atoms, and gives the stresses. Our own scripts combine them and fit the constants.", "caveats": ["Those differ slightly, which adds to the error of any difference between the runs, and can by itself fail a check."]}, "caution": "Some of these results are doubtful; see the notes after them.", "structure": {"cell": {"a": 5.16}, "sites": [["Nb", "6c", 0.25, 0, 0.5], ["Al", "2a", 0, 0, 0]], "relaxed_in": "HSE06", "starting_structure": "a calculated one from the Materials Project"}, "values": {"bulk_modulus_in_HSE06_in_GPa": 175, "shear_modulus_in_HSE06_in_GPa": 19, "Young's_modulus_in_HSE06_in_GPa": 56}, "notes_on_the_results": {"notes": ["The DFT code strained the relaxed crystal in HSE06. Its stresses are corrected for a coarse k-mesh by runs of r²SCAN. r²SCAN has next to no gap there, so a second coarse mesh checks that correction.", "Elastic constants in GPa (atoms relaxed under strains of about 2%): C₁₁ = 262, C₁₂ = 131, C₄₄ = 5.8.", "A polycrystal, by Hill's mean: bulk modulus 175 GPa, shear modulus 19.4 GPa, Young's modulus 56.0 GPa, Poisson's ratio 0.45. The crystal is so anisotropic that the mean is only a rough guide, since Reuss's and Voigt's bounds put the shear modulus between 9.1 and 29.7 GPa.", "A strain moves atoms by up to 0.07 Å, so a constant may depend on the strain's size.", "With 128 k-points on the coarse mesh in place of 125, the bulk and shear moduli are 174 and 18.9 GPa, and single strains' stiffnesses move by up to 8%.", "Held at HSE06's lattice and not its own, and with its atoms relaxed, r²SCAN gives a bulk modulus of 177 GPa and a shear modulus of 35.8 GPa."], "on_the_method": {"caveats": ["With 128 k-points on the coarse mesh in place of 125, the bulk and shear moduli are 174 and 18.9 GPa, and single strains' stiffnesses move by up to 8%."]}}, "run_times": {"this_calculation": ["r²SCAN relaxation in a fixed cell for the elastic constants, 3 runs (8 atoms, 13×13×13 k-mesh): from 7 s (1 step) to 60 s (6 steps) on 16 vCPUs, summing to 1.7 min.", "HSE06 relaxation in a fixed cell for the elastic constants, 2 runs (8 atoms, 5×5×5 k-mesh, 5 steps): 82 s to 4.2 min each on 16 vCPUs.", "r²SCAN single point for the elastic constants, 4 runs (8 atoms): from 5 s (5×5×5 k-mesh) to 5 s (128 k-points) on 4 vCPUs (AMD EPYC), summing to 20 s.", "r²SCAN single point for the elastic constants, 2 runs (8 atoms, 13×13×13 k-mesh): 8 to 10 s each on 16 vCPUs (AMD EPYC).", "HSE06 single point for the elastic constants, 2 runs (8 atoms, 128 k-points): 25 to 87 s each on 16 vCPUs.", "Together these used 2.5 vCPU-hours."]}}